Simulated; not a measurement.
{"formula": "Rb3HoSb2Te6", "space_group": "C2/m", "property": "effective masses", "method": {"name": "r²SCAN+rVV10 without spin–orbit coupling or phonons, as the bare bands' conductivity masses, averaged over each edge's carriers at 300 K", "program": "Our DFT code and BoltzTraP2 26.3.1", "known_error": "We have no test with 4f electrons in the core, and in our tests against HSE06 with spin–orbit coupling, r²SCAN's mean masses were 8% off for the electrons of 12 semiconductors and 13% off for the holes of nine, which were mostly too light."}, "notes": ["A carrier's mass is the harmonic mean over directions.", "The distance to the next band is the least at one k-point, among the states within 0.1 eV of the edge.", "Spin–orbit coupling on its heavy atoms can change the masses markedly.", "Real 4f levels, which are left out, can lie within the gap, and then take the place of a band edge.", "Coordinates of k are in the reciprocal axes of the conventional cell.", "The remaining notes are on the crystal's structure and ground state.", "Ho is calculated as trivalent, with its 4f electrons held in the core, so their moment and levels are left out. Its PAW file is pslibrary's, regenerated with an added f projector that was set by agreement with VASP.", "The gap in r²SCAN+rVV10 is typically 20 to 30% too narrow, by our tests.", "With spin–orbit coupling a gap in r²SCAN+rVV10 is usually too narrow, so it needn't be nearer the real one than the gap without.", "The ground state's values with spin–orbit coupling are our DFT code's without it, plus the changes that VASP finds in r²SCAN, since our DFT code can't add it with our PAW files that hold 4f electrons in the core."], "caution": "The crystal's structure or ground state is in some doubt; see the notes after the results.", "structure": {"cell": {"a": 7.774, "b": 13.464, "c": 8.819, "beta": 107.08}, "sites": [["Rb", "2a", 0, 0, 0], ["Rb", "4g", 0, 0.3325, 0], ["Ho", "2d", 0, 0.5, 0.5], ["Sb", "4h", 0, 0.1666, 0.5], ["Te", "4i", 0.2339, 0, 0.6994], ["Te", "8j", 0.2327, 0.3337, 0.6991]], "relaxed_in": "r²SCAN+rVV10", "starting_structure": "a calculated one from the Alexandria database"}, "values": {"electron_mass_mₑ": 0.46, "electron_masses_by_direction_mₑ": {"along a": 0.3, "along b": 0.32, "normal to the ab plane": 5.4}, "electron_density_of_states_mass_mₑ": 0.77, "effective_density_of_conduction_states_at_300_K_per_cm3": 1.7e+19, "conduction_bottom_at": "zone-boundary point k = (0, 0, 0.5)", "distance_to_the_next_conduction_band_eV": 0.36, "hole_mass_mₑ": 0.64, "hole_masses_by_direction_mₑ": {"along b": 0.43, "along a": 0.43, "normal to the ab plane": 44}, "hole_density_of_states_mass_mₑ": 3.9, "effective_density_of_valence_states_at_300_K_per_cm3": 1.9e+20, "valence_top_at": "zone-boundary point k = (0, 1, 0.5)", "distance_to_the_next_valence_band_eV": 0.22}, "ground_state": {"method": "r²SCAN+rVV10", "program": "our DFT code", "energy_above_hull_meV_per_atom": 1, "magnetic_order_without_4f_moments": "none"}, "notes_on_the_results": {"notes": ["The remaining notes are on the crystal's structure and ground state.", "The ground state's band edges weren't searched for again with spin–orbit coupling, so its gap with that may be too wide."]}, "run_times": {"this_property": ["Our DFT code, r²SCAN+rVV10 single point with band energies, 6 runs (12 atoms, 3×3×3 k-mesh): from 14 s (bands at 320 k-points) to 38 s (bands at 259 k-points) on 16 vCPUs, summing to 2.6 min.", "BoltzTraP2, band interpolation and Boltzmann transport (12 atoms, 5 bands, 804 irreducible k-points): 21 s on 4 vCPUs (Intel Xeon).", "Together these used 43 vCPU-minutes."]}}